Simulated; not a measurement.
{"formula": "BiNiTeO6", "space_group": "P-31c", "property": "lattice thermal conductivity", "of": {"temperature_K": 300}, "method": {"name": "harmonic phonons by finite displacements in r²SCAN+U", "program": "Our DFT code for the forces and phonopy 4.13 for the interpolation, with our own scripts for the force constants and sums", "known_error": "In our tests of r²SCAN, 11 of 136 crystals with a measured structure had an imaginary mode, and in 7 crystals whose lowest mode was at 20i to 73i cm⁻¹, VASP's lay within 9 cm⁻¹ of it."}, "notes": ["The electrons are smeared by 0.15 eV, which weakens any anomaly that comes from the Fermi surface.", "r²SCAN can invent an imaginary mode in a magnetic metal: in our test it gave a stable ferromagnet (hcp Co) a large one, in two programs.", "The k-points can move a metal's low modes far: in our tests a denser mesh raised one by half in one metal, and made a large imaginary one real in another.", "The spectrum is that of this magnetic state, and weak moments that the real metal lacks could hide an instability.", "The vibrations are calculated without spin–orbit coupling, which can shift them with such heavy atoms.", "The remaining notes are on the crystal's structure and ground state.", "r²SCAN+U can choose the wrong magnetic order, or give one to a crystal that really has none."], "caution": "Some of these results are doubtful; see the notes after them.", "values": {"conductivity_W_per_m_K": null}, "structure": {"cell": {"a": 5.146, "c": 9.828}, "sites": [["Bi", "2b", 0, 0, 0], ["Ni", "2c", "1/3", "2/3", 0.25], ["Te", "2d", "2/3", "1/3", 0.25], ["O", "12i", 0.0077, 0.3698, 0.6408]], "relaxed_in": "r²SCAN+U (U = 2.4 eV on Ni)", "starting_structure": "a calculated one from the Alexandria database"}, "ground_state": {"method": "r²SCAN+U", "program": "our DFT code", "energy_above_hull_meV_per_atom": 8, "magnetic_order": "ferromagnetic"}, "notes_on_the_results": {"notes": ["No conductivity was calculated, since the Boltzmann equation needs every phonon to be real.", "The imaginary modes weren't calculated again with more k-points, although too few can make one where the bands are steep.", "There are imaginary modes at 3 of the 4 wavevectors that were calculated. The lowest calculated mode is 205i cm⁻¹ at Γ. It has 84% of its kinetic energy on O. O moves furthest. So the crystal, as calculated, would distort at 0 K, unless zero-point motion prevents it. Heat can make such a structure stable, which harmonic phonons can't show.", "The remaining notes are on the crystal's structure and ground state.", "The crystal comes out as a metal with its U, which suits insulators: a U favours moments, and an order of charges or orbitals that would open a gap can be missed."]}, "run_times": {"this_property": ["Our DFT code, r²SCAN+U single point, 48 runs (spin-polarised): from 45 s (18 atoms, 216 k-points) to 2.4 min (36 atoms, 108 k-points) on 16 vCPUs (AMD EPYC), summing to 79 min.", "phonopy, phonon spectrum and thermal properties from given force constants (18 atoms): 2 s on 4 vCPUs (AMD EPYC).", "phonopy, phonon density of states from given force constants (18 atoms): 2 s on 4 vCPUs (AMD EPYC).", "Together these used 21 vCPU-hours."]}}